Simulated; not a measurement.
{"material": "amorphous Si₈₁N₁₉ at 2.413 g/cm³", "family": "covalent amorphous films", "design": {"base": "Si", "second": "N", "second_percent": 19, "third": null, "third_percent": 0, "fourth": null, "fourth_percent": 0, "packing": 97}, "nominal_atomic_percent": {"N": 19.0, "Si": 81.0}, "method": "One cell of this glass, which learned potentials quenched from the melt and DFT then relaxed. One cell's values scatter about the glass's. Springs hindered gas molecules from forming while it was hot, and where there is Si they also hinder any O from bonding to C or H. The density is an input. So fast a quench leaves far more dangling bonds than a real film has, and the composition may really crystallise or unmix. VASP then calculated the cells in r²SCAN+rVV10 at one k-point, without spin. A cell counts as relaxed if no force is over 0.15 eV/Å. A learned potential proposes how the ions follow a strain or a field, and directions in which it slides are pinned. That can leave one cell's modulus a fifth too high. The moduli are Voigt's averages, an upper bound. Neighbours are counted within 0.4 Å of the sum of their covalent radii but not across four-membered rings, and their means are over the atoms other than hydrogen. The mean bond length averages each kind of bond's median, and leaves out bonds to hydrogen. The formation energy is from the elements' crystals and molecules, whose runs had their own cutoff and k-meshes, with no correction. The electrons' responses are plain r²SCAN's. The spectrum is of independent electrons on a finer mesh, with the empty bands raised by HSE06's shift. The index is at 633 nm, from ε∞ in a finite field, with that spectrum's dispersion. A defect's absorption can pull a cell's index below √ε∞.", "check_against_measurements": {"summary": "Against measurements on deposited films, at their measured densities, this method's mean error, and its root-mean-square error in a change, were: Young's modulus 15% high and 31% (9 cases, and 4 with no value); index 31% high and 76% (10 cases, and 7 with no value); dielectric constant κ 4% low and 23% (13 cases, and 1 with no value). Over amorphous materials of all sorts, they were 1% high and 2% for 50 bond lengths, and 1% high and 13% for 53 coordination numbers. The index did no better than predicting no change. No formation energy or thermal conductivity was compared.", "properties": {"Young's modulus": {"bar": "missed, with an error in a change of 31%, against a bar of 22% and 143% for predicting no change", "least_change_taken_as_resolved": "37%"}, "dielectric constant κ": {"bar": "missed, with an error in a change of 23%, against a bar of 15% and 40% for predicting no change", "least_change_taken_as_resolved": "27%"}, "mean bond length": {"bar": "missed, with an error in a change of 2.7% among films, against a bar of 2% and 22% for predicting no change", "least_change_taken_as_resolved": "4%"}, "mean coordination number": {"bar": "missed, with an error in a change of 13% (15% among films), against a bar of 10% and 69% for predicting no change", "least_change_taken_as_resolved": "17%"}}, "failed": {"refractive index": "an error in a change of 76%, against a bar of 3.5% and 18% for predicting no change"}}, "atoms_in_the_cell": {"N": 20, "Si": 83}, "density_g_per_cm3": 2.413, "youngs_modulus_gpa": 134.721, "mean_coordination": 3.786, "mean_bond_length_angstrom": 2.184, "formation_energy_ev_per_atom": -0.11, "pressure_gpa": -1.279, "bulk_modulus_gpa": 88.63, "shear_modulus_gpa": 54.033, "failures": [], "structure_from_the_learned_potential": {"cubic_cell_side_angstrom": 12.157, "positions_angstrom": {"N": [[2.564, 7.204, 6.329], [6.151, 9.096, 0.548], [0.984, 1.875, 6.538], [9.986, 9.539, 8.426], [0.054, 6.88, 3.871], [12.017, 7.77, 7.433], [6.443, 10.942, 2.835], [2.067, 4.48, 7.255], [3.605, 9.755, 5.289], [11.597, 4.901, 7.692], [1.94, 11.903, 4.08], [1.237, 4.216, 3.512], [1.833, 11.327, 6.852], [1.01, 9.274, 5.212], [0.367, 10.109, 9.077], [10.495, 11.785, 10.001], [3.379, 0.524, 2.148], [5.354, 6.379, 11.85], [11.722, 7.725, 10.18], [6.604, 8.614, 10.309]], "Si": [[7.316, 9.71, 11.537], [0.386, 2.962, 10.226], [8.642, 8.842, 7.466], [6.997, 0.46, 2.617], [1.319, 8.337, 6.692], [10.708, 0.213, 1.069], [3.249, 8.934, 1.583], [4.317, 5.186, 11.004], [8.182, 1.829, 5.765], [8.585, 4.142, 6.007], [2.077, 10.647, 5.263], [10.576, 3.618, 7.063], [9.657, 11.203, 8.665], [7.358, 12.064, 11.196], [6.183, 5.545, 1.014], [9.641, 0.619, 11.188], [9.068, 2.969, 8.723], [5.012, 4.005, 4.422], [3.113, 8.775, 11.37], [3.263, 7.008, 3.039], [3.464, 3.712, 0.617], [9.502, 9.041, 12.049], [4.44, 5.048, 2.408], [1.052, 9.729, 1.894], [8.274, 0.905, 7.915], [6.37, 1.378, 0.591], [1.747, 11.943, 2.313], [0.529, 5.762, 0.659], [3.127, 5.871, 7.327], [9.934, 0.396, 5.07], [1.178, 5.903, 2.982], [6.057, 3.951, 9.998], [6.318, 1.925, 4.368], [10.653, 6.568, 4.691], [10.239, 2.819, 10.714], [12.091, 2.984, 3.456], [10.376, 6.003, 0.499], [5.264, 10.605, 8.232], [9.841, 3.226, 2.68], [3.474, 10.572, 9.779], [5.869, 7.508, 6.206], [4.023, 1.368, 0.75], [3.171, 1.003, 3.849], [10.1, 7.215, 10.665], [5.382, 8.056, 11.469], [1.124, 7.314, 10.981], [2.683, 3.339, 4.151], [5.563, 9.564, 2.115], [10.954, 6.397, 7.085], [1.828, 10.13, 8.136], [0.923, 4.588, 8.566], [11.525, 10.29, 0.308], [7.393, 4.77, 8.062], [3.942, 1.826, 7.331], [4.758, 0.719, 5.494], [0.383, 1.598, 1.589], [6.577, 8.797, 8.538], [9.434, 7.774, 1.831], [11.544, 8.751, 8.78], [3.756, 7.975, 5.259], [4.937, 1.966, 9.4], [1.851, 0.745, 7.514], [11.649, 2.036, 5.661], [3.435, 0.656, 10.725], [0.147, 8.663, 3.84], [7.093, 3.602, 0.001], [6.391, 8.005, 3.913], [1.319, 0.884, 9.834], [8.982, 6.654, 8.429], [1.163, 3.495, 0.214], [9.339, 0.852, 2.849], [12.122, 11.213, 10.355], [7.624, 6.564, 2.577], [2.276, 3.054, 6.359], [6.857, 10.21, 4.413], [6.433, 0.251, 9.092], [5.028, 10.617, 5.874], [9.408, 3.884, 0.442], [8.974, 10.26, 5.393], [10.017, 8.724, 3.95], [5.356, 5.253, 6.528], [2.495, 6.053, 9.612], [8.944, 5.072, 3.88]]}}, "structure_relaxed_by_dft": {"cubic_cell_side_angstrom": 12.157, "positions_angstrom": {"N": [[2.534, 7.212, 6.33], [6.107, 9.12, 0.517], [1.003, 1.871, 6.552], [10.006, 9.586, 8.417], [0.086, 6.877, 3.883], [11.999, 7.776, 7.437], [6.443, 10.933, 2.84], [2.061, 4.489, 7.282], [3.585, 9.767, 5.26], [11.617, 4.894, 7.706], [1.917, 11.919, 4.081], [1.243, 4.212, 3.483], [1.836, 11.321, 6.863], [0.998, 9.28, 5.215], [0.366, 10.121, 9.081], [10.505, 11.806, 9.997], [3.362, 0.535, 2.158], [5.35, 6.381, 11.85], [11.735, 7.735, 10.189], [6.591, 8.614, 10.278]], "Si": [[7.306, 9.713, 11.526], [0.397, 2.936, 10.241], [8.66, 8.847, 7.494], [6.986, 0.459, 2.617], [1.293, 8.343, 6.689], [10.693, 0.206, 1.067], [3.231, 8.947, 1.596], [4.318, 5.142, 11.026], [8.195, 1.851, 5.752], [8.632, 4.173, 6.01], [2.061, 10.661, 5.263], [10.61, 3.59, 7.074], [9.713, 11.265, 8.621], [7.361, 12.068, 11.186], [6.202, 5.535, 1.005], [9.638, 0.637, 11.189], [9.104, 2.979, 8.736], [4.983, 4.009, 4.442], [3.108, 8.795, 11.37], [3.295, 7.006, 3.033], [3.458, 3.719, 0.65], [9.489, 9.027, 12.013], [4.473, 5.048, 2.415], [1.034, 9.72, 1.893], [8.27, 0.947, 7.9], [6.368, 1.378, 0.589], [1.74, 11.925, 2.322], [0.515, 5.767, 0.65], [3.116, 5.887, 7.338], [9.953, 0.38, 5.09], [1.19, 5.903, 2.961], [6.074, 3.967, 9.989], [6.314, 1.925, 4.373], [10.67, 6.553, 4.676], [10.258, 2.825, 10.728], [12.1, 2.953, 3.444], [10.356, 6.011, 0.511], [5.226, 10.62, 8.225], [9.854, 3.2, 2.67], [3.479, 10.597, 9.808], [5.813, 7.478, 6.192], [4.021, 1.381, 0.765], [3.147, 1.033, 3.861], [10.099, 7.197, 10.631], [5.357, 8.051, 11.441], [1.135, 7.332, 10.986], [2.668, 3.336, 4.162], [5.541, 9.568, 2.106], [10.97, 6.38, 7.074], [1.835, 10.137, 8.16], [0.924, 4.562, 8.594], [11.503, 10.272, 0.319], [7.401, 4.731, 8.023], [3.949, 1.845, 7.337], [4.744, 0.726, 5.502], [0.379, 1.587, 1.568], [6.58, 8.851, 8.512], [9.419, 7.792, 1.813], [11.542, 8.76, 8.792], [3.729, 7.989, 5.261], [4.956, 1.972, 9.397], [1.872, 0.743, 7.529], [11.674, 2.037, 5.655], [3.447, 0.675, 10.737], [0.145, 8.666, 3.837], [7.111, 3.586, 0.002], [6.398, 7.985, 3.929], [1.33, 0.871, 9.848], [9.01, 6.614, 8.399], [1.163, 3.499, 0.221], [9.326, 0.813, 2.863], [12.122, 11.208, 10.377], [7.63, 6.557, 2.566], [2.279, 3.073, 6.365], [6.839, 10.193, 4.426], [6.446, 0.243, 9.067], [5.0, 10.624, 5.863], [9.417, 3.879, 0.452], [8.965, 10.225, 5.361], [10.02, 8.694, 3.931], [5.31, 5.222, 6.571], [2.498, 6.019, 9.651], [8.973, 5.055, 3.853]]}}, "run_times": ["melt and quenches on learned NEPs in LAMMPS, and an anneal on PET-MAD-S 1.6, 6 runs (97 to 104 atoms): 3,453 to 4,203 s each on 4 vCPUs (AMD EPYC).", "r²SCAN+rVV10 relaxation in VASP, 6 runs (97 to 104 atoms): 457 to 1,343 s each on 16 vCPUs (AMD EPYC).", "r²SCAN response to a field in VASP, 2 runs (103 to 104 atoms): 2,621 to 5,636 s each on 16 vCPUs (AMD EPYC).", "r²SCAN+rVV10 force constants in VASP, 2 runs (103 to 104 atoms): 867 to 957 s each on 16 vCPUs (AMD EPYC).", "r²SCAN+rVV10 elastic constants in VASP, 6 runs (97 to 104 atoms): 906 to 2,067 s each on 16 vCPUs (AMD EPYC, Intel Xeon).", "HSE06 levels in VASP, 4 runs (97 to 104 atoms): 115 to 143 s each on 16 vCPUs (AMD EPYC).", "r²SCAN optical spectrum in VASP, 4 runs (97 to 104 atoms): 624 to 806 s each on 16 vCPUs (AMD EPYC).", "r²SCAN response to a field in VASP, with no result, 2 runs: 86 to 274 s each on 16 vCPUs (AMD EPYC)."]}